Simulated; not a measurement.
{"formula": "Sc3Mg2In", "space_group": "P-3m1", "property": "surface energy and work function", "of": {"face": "(1 0 -1 0)", "termination": "ScMg, with ScIn at 1.45 Å beneath it as cut"}, "method": {"name": "r²SCAN on a slab", "program": "dft", "known_error": "In our r²SCAN tests on four faces of Fe and Ni, work functions were 0.25 to 1.0 eV too low, and Fe's mean surface energy matched measurement; other magnets' are untested."}, "notes": ["The slab was started in the crystal's magnetic order, and no other was tried at the face.", "The surface stress is rough: in our test on one face of a metal, it went from 0.8 to 1.9 N/m with the mesh and the thickness.", "The cut breaks 19.2 Sc–Mg (3.06 to 3.11 Å), 12.8 Sc–Sc (3.54 to 3.60 Å), 6.4 Mg–In (3.58 Å), 6.4 Mg–Mg (3.47 to 3.52 Å) and 6.4 Sc–In (3.09 Å) bonds per nm², for the two new faces together.", "The slab is bare and stoichiometric. A learned potential (PET-OMat) chose its cut and starting positions, from which r²SCAN relaxed it. A reconstruction may have been missed, and no other thickness was tried."], "caution": "Some of these results are doubtful; see the notes after them.", "values": {"surface_energy_J_per_m2": 1.3, "work_function_eV": 3.46, "tensile_surface_stress_averaged_over_directions_N_per_m": 0.5, "outer_atoms_move_out_from_slab_middle_A": {"Mg": 0.0, "Sc": -0.21}}, "structure": {"cell": {"a": 5.041, "c": 6.185}, "sites": [["Sc", "1a", 0, 0, 0], ["Sc", "2d", "1/3", "2/3", 0.3343], ["Mg", "2d", "1/3", "2/3", 0.8443], ["In", "1b", 0, 0, 0.5]], "relaxed_in": "r²SCAN", "starting_structure": "a guess, made by putting other elements into another crystal's structure, and relaxing or resizing it with learned potentials", "slab": {"atoms": 36, "thickness_A": 13.1, "surface_cell": {"a": 8.04, "b": 7.93, "gamma": 78.5}}}, "ground_state": {"method": "r²SCAN", "program": "dft", "energy_above_hull_meV_per_atom": 6, "magnetic_order": "antiferromagnetic", "kind_of_order_is_decided_in_this_method": false}, "notes_on_the_results": {"notes": ["Those differ slightly, which adds to the error of any difference between the runs, and can by itself fail a check.", "The remaining notes are on the crystal's structure and ground state.", "Learned potentials relaxed some other structures of this formula and put them higher, and DFT didn't calculate them, so one may still be lower.", "The magnetic order is undecided, since the lowest states are too close to rank with confidence. DFT often gives a metal weak moments that the real one lacks, so this one's may not be real.", "In its magnetic order, a distortion strains the crystal by up to 1.1%, which is averaged out in the structure that is given."]}, "run_times": {"this_property": ["The learned potential PET-OMat, first guess at the structure, which DFT may not use (12 atoms): 8 s on 4 vCPUs (Intel Xeon).", "The learned potential PET-OMat, screening and relaxations of candidate slabs, 4 runs (at most 96 atoms): from 28 s (1 face) to 2.4 min (14 faces) on 16 vCPUs, summing to 4.2 min.", "r²SCAN relaxation in a fixed cell, 3 runs (spin-polarised, cell with vacuum): from 72 s (24 atoms, 40 k-points, 5 steps) to 2.2 min (60 atoms, 16 k-points, 4 steps) on 16 vCPUs (AMD EPYC), summing to 4.8 min.", "r²SCAN single point, 7 runs (spin-polarised): from 50 s (12 atoms, 847 k-points) to 6.8 min (24 atoms, 77 k-points, cell with vacuum) on 16 vCPUs (AMD EPYC), summing to 17 min.", "r²SCAN relaxation in a fixed cell, with its SCF unconverged (24 atoms, 40 k-points, spin-polarised, cell with vacuum): 9.2 min on 16 vCPUs (AMD EPYC).", "r²SCAN relaxation in a fixed cell (24 atoms, 40 k-points, spin-polarised, cell with vacuum, 5 steps): 43 min on 32 vCPUs (Intel Xeon).", "Together these used 32 vCPU-hours.", "These runs were for 4 cuts of its faces together."]}}